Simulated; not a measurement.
{"formula": "TiNb4Mo", "space_group": "P-3m1", "property": "optical response and colour of a metal", "method": {"name": "r²SCAN", "program": "dft", "known_error": "In our tests on 21 metals, its reflectance near 633 nm missed the measured one by 4 percentage points in the median, but by 19 to 28 in copper, TiN and AuAl₂, and in an earlier test by 38 in VN."}, "notes": ["The spectrum is that of independent particles, without local fields or spin–orbit coupling. The free electrons' damping isn't calculated, but taken as 0.1 eV. The transitions between bands are smeared by 0.1 eV, and their lifetimes, which would smooth peaks and dips, are left out.", "A reflectance is a flat surface's at normal incidence, and the colour is that of its mirror reflection in daylight. They and ε are means over polarisations. The film is free-standing and has that mean ε, and the sunlight is AM1.5G. The sphere is far smaller than the wavelength, and a value for a range is a mean over photon energy.", "The lowest plasmon is taken as the first energy at which ε₁ rises through zero with an ε₂ under 2, or under 5 if that zero is sharp. The strongest peak of energy loss can lie far higher. Over 8 eV ε₁ often grazes zero, so the plasmon can be many eV wide, and another zero could have counted. Its energy hasn't been tested against measurement."], "structure": {"cell": {"a": 4.678, "c": 5.481}, "sites": [["Ti", "1a", 0, 0, 0], ["Nb", "2d", "1/3", "2/3", 0.1655], ["Nb", "2d", "1/3", "2/3", 0.6684], ["Mo", "1b", 0, 0, 0.5]], "relaxed_in": "r²SCAN", "starting_structure": "a calculated one from the Alexandria database"}, "values": {"unscreened_plasma_energy_of_free_electrons_eV": 6.17, "polarisation_of_plasmon_and_onset": "none, as they are those of the mean ε", "lowest_plasmon_eV": 10.81, "interband_onset_eV": null, "reflectance_percent": {"450 nm": 56, "550 nm": 56, "633 nm": 57, "650 nm": 58}, "permittivity_at_633_nm": {"ε1": -3.8, "ε2": 18}, "interband_ε2": {"0.5 eV": 161, "0.75 eV": 54, "1 eV": 24, "1.25 eV": 18, "1.5 eV": 17, "2 eV": 18, "3 eV": 18, "5 eV": 17}, "plasmonic_quality_−ε1/ε2_at_633_nm": 0.21, "colour_CIELAB": {"L*": 79, "a*": 1, "b*": 0, "C*": 1}, "sunlight_absorbed_by_an_opaque_piece_percent": 30, "daylight_through_a_10_nm_film_percent": 21, "width_of_hyperbolic_range_eV": 0.0, "absorption_of_a_small_sphere_in_water_um2_per_um3": {"400 to 700 nm": 13, "700 to 1350 nm": 3.9}, "mean_interband_ε2_from_800_to_2500_nm": 42}, "ground_state": {"method": "r²SCAN", "program": "dft", "energy_above_hull_meV_per_atom": 48, "magnetic_order": "none"}, "notes_on_the_results": {"notes": ["The mean ε₁ first rises through zero at 3.63 eV, but with an ε₂ of 16 that is too damped to count as a plasmon. The lowest zero that is sharp, or has little loss, is the plasmon at 10.81 eV.", "Up to 8 eV, the mean ε₂ of the transitions between bands has local peaks of 21 at 2.6 eV and 20 at 4.4 eV. It is already over 1 at 0.3 eV, the lowest energy that is looked at, so no onset is given. A clear window, in which it stays under 1 just above the plasmon, is looked for only where the plasmon lies under 5 eV.", "The absorption of a small sphere of it in water has no strong, clear peak between 0.5 and 5 eV, but rises to 28 μm² per μm³ by 5 eV. The sphere's plasmon needs ε₁ near −3.5 and a small ε₂.", "From 4.13 eV to 4.38 eV, ε₁ is negative for one polarisation and positive for another. But to count as hyperbolic it has to be larger in size than ε₂ in both, and no such range is 0.05 eV wide. Within that stretch it comes nearest at 4.22 eV, where ε is −1.4 + 20i across c and 1.3 + 20i along c."]}, "run_times": {"this_property": ["r²SCAN single point with independent-particle optics (6 atoms, 648 k-points, 104 bands, k·p interpolation between the k-points): 79 s on 4 vCPUs (AMD EPYC)."]}}